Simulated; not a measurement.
{"reaction": "MoCp(allyl)(CO)2 + NH3 → Mo(allyl)(NH2)(CO)2 + CpH", "what": "Exchange of Cp in (allyl)dicarbonyl(cyclopentadienyl)molybdenum with NH3, in the gas", "ligands": {"Cp": "cyclopentadienyl", "allyl": "allyl", "CO": "carbonyl", "NH2": "amido"}, "about": "Each species is calculated as one uncharged molecule in vacuum, in its lowest form found, whatever its form in a real solid, liquid or vapour. Molecules are chosen to fill series, and some have never been made.", "method": {"program": "The DFT code, in Gaussian basis sets, with all electrons and scalar relativity (X2C).", "structures": "Shapes, conformers and spins were searched with the learned potential OrbMol-v2. The lowest few of each spin were then relaxed in PBE0-D3(BJ), which also gave the harmonic vibrations. That used x2c-TZVPPall on C and H, and the energies' basis on other atoms.", "energies": "Single points on those structures, each with a search for lower electronic states, in x2c-TZVPPall (quadruple zeta from K on) with added diffuse functions, and with no counterpoise correction. Open shells are unrestricted, and so is a singlet where that lowers it. Each species has the spin that is lowest in ωB97M-V, which is the main method. ωB97M(2) is a double hybrid. Its second-order term can fail badly for a partly filled d shell, above all in the first row.", "CCSD(T)": "On restricted Hartree–Fock orbitals, in x2c-TZVPPall, plus MP2's change on going to x2c-QZVPPall with added diffuse functions. Hf to Hg instead have cc-pwCVTZ-PP and cc-pwCVQZ-PP, with core potentials. The valence is correlated, with any shells just under it, and the rest is frozen. It isn't extrapolated to a complete basis.", "thermal_terms": "An ideal gas at 1 bar, of rigid rotors with PBE0-D3(BJ)'s unscaled harmonic vibrations. The entropy of modes under about 100 cm⁻¹ is damped by Grimme's formula. Only one conformer counts, so entropies and free energies of floppy molecules are rough. All the methods share these terms, and the spin–orbit shift.", "charges_and_bond_orders": "Intrinsic charges and spin populations come from the DFT code's own form of intrinsic atomic orbitals, and bond orders are Wiberg–Mayer indices in similar orbitals.", "spin_orbit_coupling": "Its shift is that of self-consistent two-component PBE0, in a triple-zeta basis with spin–orbit core potentials on heavy atoms. A light degenerate radical has its first-order lowering instead, and a free F, Cl or Br atom has its hydride's shift plus that lowering (an atom's from the DFT code's built-in PBE atom)."}, "check_against_measurements": "This reaction counts as unchecked, as the check had too few cases like it. On 30 measured exchange enthalpies (nearly all the mean, per ligand, of replacing all of a centre's halides, methyls or hydrides with HF or water), ωB97M-V is off by a mean of 5 kJ/mol (11%), and passes the marks that were set beforehand.", "check_of_the_search": "Of 139 random reactions that were searched again, with 2.5 times the effort and other random starts, 0 of 263 species and 2 of 32 saddles came out over 4 kJ/mol lower. The largest fall in a barrier was 41 kJ/mol (13%). The reaction enthalpies moved by a mean of 0.1 kJ/mol (0.04%). That leaves out 1 whose repeat hadn't ended.", "products_less_reactants": {"enthalpy_at_298_K_kJ_per_mol": {"ωB97M-V": 206.7, "PBE0-D3(BJ)": 197.1, "r²SCAN-D4": 187.6, "ωB97M(2)": 228.9, "CCSD(T)": 215.3}, "agreement": "The 5 values agree on its sign. They span 41 kJ/mol, or 20% of ωB97M-V's.", "its_parts_kJ_per_mol": {"ωB97M-V electronic energy": 213.5, "spin–orbit shift": -0.1, "PBE0-D3(BJ) zero-point energy": -4.9, "heating to 298 K": -1.8}, "PBE0-D3(BJ)_entropy_at_298_K_J_per_mol_K": 42, "ωB97M-V_Gibbs_energy_at_1_bar_kJ_per_mol": {"298 K": 194, "500 K": 185, "700 K": 175}, "D3(BJ)_dispersion's_part_of_PBE0's_value_kJ_per_mol": 12.3}, "barrier": {"path": "One step, in the reactant's spin, in which one molecule of the co-reactant binds to the centre, and passes a hydrogen to the leaving ligand's donor atom. No other mechanism was searched, and one may be faster. Any complex of the two reactants isn't calculated here. Where a Lewis acid meets a base such as NH3 or H2O, the barrier from their complex can be higher by 100 kJ/mol or more.", "search": "It's the lowest found in 24 tries with the learned potential OrbMol-v2, refined in PBE0-D3(BJ). It was followed downhill to both sides in PBE0-D3(BJ) too.", "check_against_measurements": "This kind of step is unchecked, as the check had no such case. A check on 9 measured activation energies (of β-hydride elimination from alkyls of B, Al and Ga, and of the decay of SiH4, Si2H6 and GeH4) missed its marks, as only 5 gave a saddle in PBE0. With ωB97M-V added for such saddles, 9 of the same cases give one, and ωB97M-V is off by a mean of 10 kJ/mol (6.3%), and most on Si2H6, whose saddle lies under its products. Its changes between like molecules are 83% off, and too few are clear for a verdict.", "from_the_separate_reactants_to_the_saddle_without_tunnelling": {"enthalpy_at_298_K_kJ_per_mol": {"ωB97M-V": 219.7, "PBE0-D3(BJ)": 192.8, "r²SCAN-D4": 181.8, "ωB97M(2)": 232.4, "CCSD(T)": 223.0}, "agreement": "The 5 values agree on its sign. They span 51 kJ/mol, or 23% of ωB97M-V's.", "its_parts_kJ_per_mol": {"ωB97M-V electronic energy": 229.7, "spin–orbit shift": -0.1, "PBE0-D3(BJ) zero-point energy": -5.2, "heating to 298 K": -4.8}, "PBE0-D3(BJ)_entropy_at_298_K_J_per_mol_K": -150, "ωB97M-V_Gibbs_energy_at_1_bar_kJ_per_mol": {"298 K": 264, "500 K": 295, "700 K": 326}, "D3(BJ)_dispersion's_part_of_PBE0's_value_kJ_per_mol": -17.1}, "saddle_in_PBE0-D3(BJ)": {"imaginary_wavenumber_cm⁻¹": 968, "breaking": [{"bond": "N–H", "length_Å": 1.514, "order": 0.3}, {"bond": "Mo–C", "length_Å": 3.622, "order": 0.02}], "forming": [{"bond": "C–H", "length_Å": 1.274, "order": 0.51}, {"bond": "Mo–N", "length_Å": 2.083, "order": 0.66}], "moving_hydrogen's_intrinsic_charge_e": 0.26, "centre's_intrinsic_charge_e": 0.71, "atoms_Å": "Mo 0.000 0.000 0.000; C 2.510 0.782 2.491; C 1.084 0.921 2.646; C 0.671 1.987 1.871; C 1.839 2.635 1.323; C 2.943 1.959 1.748; H 3.133 0.270 3.214; H 0.451 0.268 3.228; H -0.331 2.385 1.831; H 1.827 3.508 0.685; H 3.968 2.177 1.483; C -1.676 0.666 -1.419; C -1.770 1.320 -0.169; C -2.073 0.540 0.958; H -1.341 1.240 -2.277; H -2.369 -0.131 -1.658; H -1.453 2.353 -0.068; H -2.766 -0.286 0.861; H -2.029 0.983 1.946; C -0.170 -1.274 -1.429; O -0.285 -2.080 -2.243; C -0.641 -1.507 0.959; O -1.026 -2.448 1.507; N 2.045 -0.387 0.054; H 2.428 0.048 1.453; H 2.405 -1.304 -0.177; H 2.618 0.287 -0.445"}}, "repeat_with_ωB97M-V's_structures": {"barrier": {"enthalpy_at_298_K_kJ_per_mol": {"ωB97M-V": 217.2, "PBE0-D3(BJ)": 195.9, "r²SCAN-D4": 180.6, "ωB97M(2)": 229.1}, "change_from_the_first_kJ_per_mol": {"ωB97M-V electronic energy": -0.9, "zero-point energy": -2.3}}}, "rates": {"method": "Transition-state theory for this one path, with no tunnelling or recrossing, for a free precursor molecule in 100 Pa of the co-reactant. It's capped where the step or its reverse would outrun the collisions of hard spheres 5 Å across. Where the two bind by over about 90 kJ/mol, most of the precursor can be held as their complex, and reacts more slowly than this. It's the forward rate alone, in the high-pressure limit, so a small molecule at a reactor's pressure can be far slower, and a surface far faster. The rates aren't checked against measurements, and an error of 10 kJ/mol changes one 8-fold at 300 °C. The methods share their entropies, whose error can be tenfold too, and isn't in the spread.", "200 °C": {"log10_of_the_rate_per_s": {"ωB97M-V": -22.2, "PBE0-D3(BJ)": -19.2, "r²SCAN-D4": -18.0, "ωB97M(2)": -23.6, "CCSD(T)": -22.5}, "spread_across_methods_in_powers_of_ten": 5.6, "in_ωB97M-V": {"set_by": "the saddle", "ΔH_kJ_per_mol": 220, "log10_of_the_prefactor_of_exp(−ΔH/RT)_per_s": 2.1}}, "300 °C": {"log10_of_the_rate_per_s": {"ωB97M-V": -17.9, "PBE0-D3(BJ)": -15.4, "r²SCAN-D4": -14.4, "ωB97M(2)": -19.0, "CCSD(T)": -18.2}, "spread_across_methods_in_powers_of_ten": 4.6, "in_ωB97M-V": {"set_by": "the saddle", "ΔH_kJ_per_mol": 221, "log10_of_the_prefactor_of_exp(−ΔH/RT)_per_s": 2.3}}, "400 °C": {"log10_of_the_rate_per_s": {"ωB97M-V": -14.8, "PBE0-D3(BJ)": -12.7, "r²SCAN-D4": -11.9, "ωB97M(2)": -15.8, "CCSD(T)": -15.1}, "spread_across_methods_in_powers_of_ten": 3.9, "in_ωB97M-V": {"set_by": "the saddle", "ΔH_kJ_per_mol": 222, "log10_of_the_prefactor_of_exp(−ΔH/RT)_per_s": 2.4}}}, "species": [{"species": "MoCp(allyl)(CO)2", "name": "(allyl)dicarbonyl(cyclopentadienyl)molybdenum", "formula": "C10H10MoO2", "spin": "singlet", "spins_tried": ["singlet", "triplet", "quintet"], "starts_relaxed": {"by the learned potential": 46, "by DFT, until clearly higher": 7}, "in_PBE0-D3(BJ)": {"bonds_to_the_centre": [{"ligand": "Cp", "count": 1, "binds": "by 5 of its 5 possible donor atoms", "distances_Å": {"Mo–C": [2.303, 2.338, 2.339, 2.393, 2.394]}, "sum_of_those_bonds'_orders": 1.21, "ligand's_intrinsic_charge_e": -0.25}, {"ligand": "allyl", "count": 1, "binds": "by 3 of its 3 possible donor atoms", "distances_Å": {"Mo–C": [2.205, 2.315, 2.316]}, "sum_of_those_bonds'_orders": 1.35, "ligand's_intrinsic_charge_e": -0.17}, {"ligand": "CO", "count": 2, "distances_Å": {"Mo–C": 1.937}, "bond_order": 1.12, "relaxed_force_constant_N_per_m": 322, "ligand's_intrinsic_charge_e": -0.11}], "angles_degrees": {"C–Mo–C": [80], "C–Mo–Cp": [121], "C–Mo–allyl": [97], "Cp–Mo–allyl": [129]}, "centre's_charge_e": {"intrinsic": 0.64, "Bader": 1.33}, "dipole_moment_D": 4.24, "highest_filled_level_eV": -5.75, "orbital_gap_eV": 4.95, "zero_point_energy_kJ_per_mol": 456.1, "entropy_at_298_K_J_per_mol_K": 458, "strongest_harmonic_infrared_bands_[cm⁻¹,km/mol]": [[502, 28], [645, 29], [820, 74], [1997, 912], [2060, 1062]], "atoms_Å": "Mo 0.000 0.000 0.000; C 1.358 0.510 1.834; C 0.423 1.566 1.759; C 0.624 2.248 0.536; C 1.684 1.617 -0.151; C 2.143 0.537 0.650; H 1.470 -0.181 2.654; H -0.319 1.807 2.505; H 0.061 3.100 0.185; H 2.088 1.917 -1.105; H 2.966 -0.120 0.418; C -1.770 0.519 -1.398; C -2.136 0.545 -0.038; C -2.109 -0.656 0.698; H -1.693 1.457 -1.935; H -2.049 -0.332 -2.006; H -2.279 1.492 0.470; H -2.409 -1.579 0.218; H -2.291 -0.618 1.765; C 0.401 -0.692 -1.765; O 0.667 -1.097 -2.810; C 0.057 -1.898 0.388; O 0.117 -3.023 0.626"}}, {"species": "NH3", "name": "ammonia", "formula": "H3N", "smiles": "N", "spin": "singlet"}, {"species": "Mo(allyl)(NH2)(CO)2", "name": "(allyl)(amido)dicarbonylmolybdenum", "formula": "C5H7MoNO2", "spin": "singlet", "spins_tried": ["singlet", "triplet", "quintet"], "starts_relaxed": {"by the learned potential": 46, "by DFT, until clearly higher": 10}, "in_PBE0-D3(BJ)": {"bonds_to_the_centre": [{"ligand": "allyl", "count": 1, "binds": "by 3 of its 3 possible donor atoms", "distances_Å": {"Mo–C": [2.199, 2.317, 2.318]}, "sum_of_those_bonds'_orders": 1.28, "ligand's_intrinsic_charge_e": -0.28}, {"ligand": "NH2", "count": 1, "distances_Å": {"Mo–N": 1.956}, "bond_order": 0.97, "relaxed_force_constant_N_per_m": 331, "ligand's_intrinsic_charge_e": -0.31}, {"ligand": "CO", "count": 2, "distances_Å": {"Mo–C": 1.91}, "bond_order": 1.23, "relaxed_force_constant_N_per_m": 300, "ligand's_intrinsic_charge_e": -0.08}], "angles_degrees": {"C–Mo–C": [79], "C–Mo–N": [100], "C–Mo–allyl": [100], "N–Mo–allyl": [154]}, "centre's_charge_e": {"intrinsic": 0.74, "Bader": 1.49}, "dipole_moment_D": 4.57, "highest_filled_level_eV": -5.92, "orbital_gap_eV": 4.44, "zero_point_energy_kJ_per_mol": 298.1, "entropy_at_298_K_J_per_mol_K": 420, "strongest_harmonic_infrared_bands_[cm⁻¹,km/mol]": [[336, 35], [453, 54], [607, 48], [1989, 914], [2070, 936]], "atoms_Å": "Mo 0.000 0.000 0.000; C 1.669 0.464 -1.540; C 1.997 -0.611 -0.690; C 1.254 -1.809 -0.726; H 1.328 0.273 -2.550; H 2.189 1.405 -1.405; H 2.689 -0.442 0.135; H 0.878 -2.187 -1.668; H 1.463 -2.568 0.019; N -0.957 0.725 1.544; H -1.925 0.959 1.711; H -0.424 0.931 2.384; C -0.852 0.965 -1.411; O -1.396 1.487 -2.282; C -1.265 -1.299 -0.598; O -2.040 -2.043 -1.016"}}, {"species": "CpH", "name": "cyclopentadiene", "formula": "C5H6", "smiles": "C1=CCC=C1", "spin": "singlet"}], "run_times": ["search over shapes, conformers and spins, with the learned potential OrbMol-v2, 4 runs (4 to 23 atoms): 11 to 282 s each on 4 vCPUs (AMD EPYC, Intel Xeon).", "PBE0-D3(BJ) relaxations and vibrations, in the DFT code (23 atoms): 680 s on 16 vCPUs (AMD EPYC).", "single points in four functionals, with PBE0's charges and bond orders, in the DFT code, 4 runs (23 to 27 atoms): 126 to 1,296 s each on 16 vCPUs (AMD EPYC, Intel Xeon).", "PBE0-D3(BJ) relaxations and vibrations, in the DFT code, 2 runs (4 to 11 atoms): 7 to 23 s each on 4 vCPUs (AMD EPYC).", "single points in four functionals, with PBE0's charges and bond orders, in the DFT code, 3 runs (4 to 11 atoms): 7 to 40 s each on 4 vCPUs (AMD EPYC).", "PBE0-D3(BJ) relaxations and vibrations, in the DFT code (16 atoms): 1,447 s on 8 vCPUs (AMD EPYC).", "single points in four functionals, with PBE0's charges and bond orders, in the DFT code (16 atoms): 145 s on 8 vCPUs (AMD EPYC).", "PBE0 single points without and with spin–orbit coupling, in the DFT code, 3 runs (16 to 27 atoms): 15 to 35 s each on 8 vCPUs (AMD EPYC, Intel Xeon).", "CCSD(T) in a triple-zeta basis, and MP2 in a quadruple-zeta one, in the DFT code, 2 runs (23 to 27 atoms): 44 to 83 s each on one H200.", "PBE0 single points without and with spin–orbit coupling, in the DFT code, 2 runs (4 to 11 atoms): 3 to 6 s each on 4 vCPUs (AMD EPYC).", "CCSD(T) in a triple-zeta basis, and MP2 in a quadruple-zeta one, in the DFT code (4 atoms): 3 s on 4 vCPUs (AMD EPYC).", "CCSD(T) in a triple-zeta basis, and MP2 in a quadruple-zeta one, in the DFT code (16 atoms): 368 s on 16 vCPUs (AMD EPYC).", "CCSD(T) in a triple-zeta basis, and MP2 in a quadruple-zeta one, in the DFT code (11 atoms): 24 s on 8 vCPUs (AMD EPYC).", "search for the saddle point, with the learned potential OrbMol-v2 (27 atoms): 588 s on 4 vCPUs (AMD EPYC).", "PBE0-D3(BJ) saddle search and vibrations, in the DFT code (27 atoms): 689 s on 16 vCPUs (AMD EPYC).", "ωB97M-V saddle search, relaxations and vibrations, in the DFT code (27 atoms): 1,176 s on 16 vCPUs (AMD EPYC)."]}